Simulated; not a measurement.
{"formula": "PtS2", "space_group": "R-3m", "property": "self-trapping of a carrier as a small polaron", "of": {"carrier": "hole"}, "method": {"name": "r²SCAN+rVV10 supercell at one k-point, searched from several distortions in PBEsol, with the carrier's self-interaction avoided by taking its energy from an orbital of the distorted, neutral cell and its forces from a run with a twentieth of it", "program": "VASP 6.6.1, with our DFT code for the permittivities", "known_error": "In 34 cases in oxides and halides, of which only three were free holes, it agreed with measurement on whether a carrier traps itself."}, "notes": ["A starting distortion around a single atom was calculated for S and Pt.", "The values leave out spin–orbit coupling.", "The remaining notes are on the crystal's structure and ground state.", "The gap in r²SCAN+rVV10 is typically 20 to 30% too narrow, by our tests."], "values": {"trapping_energy_eV": 0.0}, "structure": {"cell": {"a": 3.529, "c": 16.569}, "sites": [["Pt", "3a", 0, 0, 0], ["S", "6c", 0, 0, 0.2583]], "relaxed_in": "r²SCAN+rVV10", "starting_structure": "a calculated one from the Open Quantum Materials Database"}, "ground_state": {"method": "r²SCAN+rVV10", "program": "our DFT code", "energy_above_hull_meV_per_atom": 9, "magnetic_order": "none"}, "notes_on_the_results": {"notes": ["The supercell has 48 atoms, and its images lie 9.8 Å apart. In that cell, at one mean-value k-point, away from Γ, VASP relaxed four starting distortions with PBEsol, in which none bound the hole, and then the likeliest of them with r²SCAN+rVV10. In r²SCAN+rVV10, at that k-point, the undistorted cell's highest filled orbital is 92% on S and 8% on Pt, counting only what lies within spheres about the atoms.", "No self-trapped hole was found. From the likeliest starting structure it spread too far to count as localised in both functionals, even when the forces that it exerts on the atoms were artificially increased. So the trapping energy is given as 0. A large polaron, wider than the cell, isn't ruled out.", "The remaining notes are on the crystal's structure and ground state.", "The crystal lies 9 meV per atom above another structure of this formula, a measured one (COD 1541044) in space group P-3m1."]}, "run_times": {"this_property": ["Our DFT code, r²SCAN single point, 2 runs (3 atoms): 4 s (196 k-points) and 9 s (784 k-points) on 4 vCPUs.", "Our DFT code, r²SCAN single point with band energies, 2 runs (3 atoms, 196 k-points): 4 s (bands at 31 k-points) and 5 s (bands at 100 k-points) on 4 vCPUs (Intel Xeon).", "Our DFT code, r²SCAN DFPT Γ-point phonons, permittivity and Born charges with their ground state (3 atoms, 392 k-points, further k-points of its own for the field's response): 26 s on 4 vCPUs (Intel Xeon).", "pydefect, finite-size charge corrections: 2 s on 4 vCPUs (AMD EPYC)."]}}